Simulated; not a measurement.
{"formula": "Zn3In2Se6", "space_group": "P3m1", "property": "spin–orbit splittings at the band edges", "method": {"name": "r²SCAN with spin–orbit coupling", "program": "dft", "known_error": "In our tests on 11 semiconductors with no atom heavier than tellurium, r²SCAN's split-off energies were typically 5% under the measured ones (in Carrier and Wei, arXiv:cond-mat/0403409), while its gaps are usually too narrow, and its spin splittings have had only one test against measurement (Sakano et al., arXiv:1205.3005)."}, "notes": ["The bands, and so the gap, were made self-consistent with spin–orbit coupling, with no atom moved."], "caution": "The crystal's structure or ground state is in some doubt; see the notes after the results.", "structure": {"cell": {"a": 4.026, "c": 19.247}, "sites": [["Zn", "1a", 0, 0, 0], ["Zn", "1a", 0, 0, 0.425], ["Zn", "1b", "1/3", "2/3", 0.5925], ["In", "1b", "1/3", "2/3", 0.1822], ["In", "1c", "2/3", "1/3", 0.7972], ["Se", "1a", 0, 0, 0.2417], ["Se", "1a", 0, 0, 0.5571], ["Se", "1a", 0, 0, 0.8771], ["Se", "1b", "1/3", "2/3", 0.0455], ["Se", "1b", "1/3", "2/3", 0.3856], ["Se", "1b", "1/3", "2/3", 0.7243]], "relaxed_in": "r²SCAN+rVV10", "starting_structure": "a calculated one from the Alexandria database"}, "values": {"r²SCAN_gap_without_the_coupling_eV": 0.06, "r²SCAN_gap_with_the_coupling_eV": 0.0}, "ground_state": {"method": "r²SCAN+rVV10", "program": "dft", "energy_above_hull_meV_per_atom": 66, "magnetic_order": "none"}, "notes_on_the_results": {"notes": ["With the coupling any gap is under 0.05 eV in this functional, so there are no band edges to tell of.", "HSE06 with the coupling keeps a gap, of 0.28 eV.", "The remaining notes are on the crystal's structure and ground state.", "In r²SCAN+rVV10, a gap as narrow as this crystal's is often half the real one, or less."]}, "run_times": {"this_property": ["r²SCAN single point, 2 runs (11 atoms): 9 s (36 k-points) and 29 s (441 k-points) on 4 vCPUs (AMD EPYC).", "r²SCAN single point with band energies (11 atoms, 200 k-points, bands at 115 k-points): 17 s on 16 vCPUs (AMD EPYC).", "r²SCAN single point with band energies (11 atoms, 200 k-points, bands at 13 k-points): 22 s on 4 vCPUs (AMD EPYC).", "r²SCAN+SOC single point with band energies (11 atoms, 144 k-points, with a search for the band edges over many further k-points): 50 s on 16 vCPUs (AMD EPYC).", "Together these used 22 vCPU-minutes."]}}